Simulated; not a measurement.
{"material": "Pm-3m FeRh(110) on Pm-3m YPt₃(110)", "family": "joints between two conductors", "design": {"substrate": "YPt3", "film": "FeRh", "fit": 1}, "method": "One abrupt interface between two stoichiometric slabs in vacuum, at 0 K, with the film strained to the substrate. Indices are on the axes of each space group's standard setting. Each crystal was relaxed beforehand in r²SCAN+rVV10 in VASP. The learned potential PET-MAD ranked its faces and endings, and with D3 chose the arrangement, and but for magnetic metals and some other magnets set the film's thinning and inner displacements and each slab's far face, which DFT holds as they are. r²SCAN+rVV10 in our DFT code (PAW, 480 eV, dipole correction) relaxed up to 6 Å on each side of the interface, and the same atoms of each slab alone, for up to three pairs of endings. The values are those of the pair with the highest work of separation less the cost of its two cuts, which is the potential's less what the bare slabs gain in DFT.", "check_against_measurements": {"summary": "The works were compared with published values for 30 pairs. The 6 pairs of solid elements, whose values rest on estimated surface energies, were 0.27 J/m² off (root mean square), but the 24 of a metal on a carbide, nitride or boride, mostly measured as liquid drops and then raised by 28% (the median by which the solid metals' calculated surface energies exceed their liquids' measured surface tensions), were 1.3 J/m² too high on average, and their differences hardly beat predicting none (1.15 against 1.26 J/m²). The work functions of 41 faces, nearly all of elements, were 0.31 eV off, and 0.11 eV too low on average. Works between other compounds, and the distance, are unchecked. About a fifth of the library was added after this comparison: most of its magnets, ordered alloys and semimetals, every crystal of over 24 atoms, and those with Pr, Nd or a noble gas.", "properties": {"work of separation": {"bar": "missed, with an error in a change of 1.18 J/m², against a bar of 0.45 and 1.44 for predicting no change", "least_change_taken_as_resolved": "1.45 J/m²"}, "contact potential": {"bar": "missed, with an error in a change of 0.41 eV, against a bar of 0.30 and 0.82 for predicting no change", "least_change_taken_as_resolved": "0.45 eV"}}}, "warnings": ["r²SCAN often makes a magnetic metal's moments too large, as it may FeRh's.", "Nothing tests how far the two crystals would react in time, or whether this interface could be grown. Other faces, endings or oxygen contents can give very different values."], "substrate": {"formula": "YPt3", "space_group": "Pm-3m", "lattice_lengths_A": [4.088, 4.088, 4.088], "face": "(110)", "cells_in_the_ending": 1, "outer_planes_before_relaxing": "Pt₂, YPt at 1.4 Å, Pt₂ at 2.9 Å", "on_the_relaxed_bare_face": "each element's outermost atom lies at a depth of 0.0 Å for Pt and 1.2 Å for Y", "bare_work_function_eV": 4.91}, "film": {"formula": "FeRh", "space_group": "Pm-3m", "lattice_lengths_A": [2.984, 2.984, 2.984], "face": "(110)", "cells_in_the_ending": 1, "outer_planes_before_relaxing": "FeRh, FeRh at 2.1 Å", "on_the_relaxed_bare_face": "each element's outermost atom lies at a depth of 0.0 Å for Fe and 0.2 Å for Rh", "note": "The lattice lengths are the unstrained crystal's, and the bare levels the strained film's.", "bare_work_function_eV": 5.0}, "fit": "2 cells of FeRh(110) on 1 of YPt₃(110), with [1-10] along [001], in 23.6 Å² and 40 atoms; the film is strained by −3.1% and −3.1% in the plane and +3.5% along its normal", "values": {"work_of_separation_J_per_m2": 4.51, "shortest_distance_across_A": 2.49, "contact_potential_eV": 0.09}, "standard_errors": {}, "definitions": {"work_of_separation_J_per_m2": "The energy to part the interface into two relaxed slabs, with the film still strained.", "shortest_distance_across_A": "The shortest distance between an atom of the substrate and one of the film.", "contact_potential_eV": "The film's work function less the substrate's, on the bare faces that join."}, "search": ["the learned potential PET-MAD, with D3's dispersion, relaxed 30 placings of 3 pairs of endings, and has a work of separation of 4.98 J/m² for this one", "YPt₃ ends, before relaxing and in one cell of its face, in Pt₂, YPt at 1.4 Å, Pt₂ at 2.9 Å", "FeRh ends, before relaxing and in one cell of its face, in FeRh, FeRh at 2.1 Å", "the potential has no spin, and was given V in place of Fe", "in the search, magnetic FeRh kept its bulk's structure throughout"], "other_endings": ["in the same DFT with YPt₃ ending in Pt, YPt at 1.4 Å, Pt₂ at 2.9 Å (the cut goes through a plane of Pt₂, and leaves it partly filled, with Pt), which ranks 0.99 J/m² behind: contact potential +0.83 eV and work of separation 3.57 J/m², with a bare work function of 4.18 eV for YPt₃ and Fe–Pt nearest across (its joined cell's furthest atom, of Pt, moved 0.70 Å)"], "bonding": "shortest distance across 2.49 Å (Fe–Pt, the film's atom first); contacts within 1.17 times their covalent radii and 0.7 Å of both atoms' shortest: Fe–Pt 16.9 per nm² at 2.49 Å, Rh–Pt 16.9 per nm² at 2.86 Å, Rh–Y 8.5 per nm² at 3.53 Å", "magnetism": ["bulk FeRh is ferromagnetic, with 3.4 µB on Fe and 1.1 µB on Rh and 4.4 µB for each formula unit, which came lowest from 4 collinear starts in VASP's r²SCAN before it was relaxed, by 55 meV for each magnetic atom; longer and non-collinear orders weren't tried, and the real crystal's may differ", "in our DFT code's spheres, which differ from VASP's, its magnetic atoms nearest the interface have 3.4 µB on Fe, against 3.4 µB on Fe at the bare face; inside the slab they have 3.4 µB on Fe", "with spins started as in the bulk, the joined cell has 53.2 µB, and its parts 52.0"], "moments_of_the_structures_atoms_bohr_magnetons": [-0.0, -0.0, -0.0, -0.0, -0.0, -0.0, 0.0, 0.0, -0.01, 0.04, 0.09, 0.09, -0.03, 0.14, 0.34, 0.34, 3.41, 0.99, 3.39, 1.08, 3.38, 1.09, 3.38, 1.09, 3.39, 1.1, 3.35, 1.05, 3.41, 0.99, 3.39, 1.08, 3.38, 1.09, 3.38, 1.09, 3.4, 1.1, 3.37, 1.05], "structure": {"cell_A": [[4.088, 0.0, 0.0], [0.0, 5.782, 0.0], [0.0, 0.0, 36.0]], "symbols": "Y Pt Pt Pt Y Pt Pt Pt Y Pt Pt Pt Y Pt Pt Pt Fe Rh Fe Rh Fe Rh Fe Rh Fe Rh Fe Rh Fe Rh Fe Rh Fe Rh Fe Rh Fe Rh Fe Rh", "substrate_atoms": 16, "positions_from_the_learned_potential_A": [[4.08, 0.0, 6.51], [0.0, 2.89, 6.72], [2.04, 1.42, 7.86], [2.04, 4.36, 7.86], [4.09, 2.89, 9.46], [0.0, 0.0, 9.35], [2.04, 4.35, 10.87], [2.04, 1.44, 10.87], [0.0, 5.78, 12.31], [4.09, 2.89, 12.33], [2.04, 1.46, 13.74], [2.05, 4.32, 13.74], [0.0, 2.89, 15.26], [0.0, 5.78, 15.2], [2.04, 4.42, 16.54], [2.04, 1.36, 16.54], [4.09, 5.78, 29.49], [2.04, 1.44, 29.49], [2.04, 5.78, 27.31], [4.09, 1.44, 27.31], [4.09, 5.78, 25.13], [2.04, 1.44, 25.13], [2.04, 5.78, 22.94], [4.09, 1.44, 22.94], [4.09, 5.78, 20.76], [2.04, 1.44, 20.76], [2.04, 5.78, 18.58], [4.09, 1.44, 18.58], [4.09, 2.89, 29.49], [2.04, 4.33, 29.49], [2.04, 2.89, 27.31], [4.09, 4.33, 27.31], [4.09, 2.89, 25.13], [2.04, 4.33, 25.13], [2.04, 2.89, 22.94], [4.09, 4.33, 22.94], [4.09, 2.89, 20.76], [2.04, 4.33, 20.76], [2.04, 2.89, 18.58], [4.09, 4.33, 18.58]], "relaxed_positions_A": [[4.08, 0.0, 6.51], [0.0, 2.89, 6.72], [2.04, 1.42, 7.86], [2.04, 4.36, 7.86], [4.09, 2.89, 9.46], [0.0, 0.0, 9.35], [2.04, 4.35, 10.87], [2.04, 1.44, 10.87], [-0.0, 5.78, 12.3], [4.09, 2.89, 12.34], [2.04, 1.47, 13.74], [2.04, 4.31, 13.74], [0.0, 2.89, 15.28], [0.0, 5.78, 15.16], [2.04, 4.45, 16.51], [2.04, 1.33, 16.51], [4.09, 5.78, 29.34], [2.04, 1.44, 29.34], [2.04, 5.78, 27.16], [4.09, 1.44, 27.16], [4.09, 5.78, 24.98], [2.04, 1.44, 24.98], [2.05, 5.78, 22.83], [4.09, 1.45, 22.82], [4.09, 5.78, 20.63], [2.05, 1.46, 20.69], [2.04, 5.78, 18.62], [4.09, 1.45, 18.5], [4.09, 2.89, 29.34], [2.04, 4.34, 29.34], [2.04, 2.89, 27.16], [4.09, 4.34, 27.16], [4.09, 2.89, 24.98], [2.04, 4.34, 24.98], [2.05, 2.89, 22.84], [4.09, 4.33, 22.82], [4.09, 2.89, 20.61], [2.05, 4.32, 20.69], [2.04, 2.89, 18.46], [4.09, 4.33, 18.5]], "largest_force_eV_per_A": 0.047}, "notes_on_the_results": {"warnings": ["Real FeRh is ferromagnetic only above about 370 K, and an antiferromagnet below that (Barton et al., Sci. Rep. 7, 44397)."]}, "run_times": ["structure search with the learned potential PET-MAD and D3 (40 atoms): 105 s on 16 vCPUs (AMD EPYC).", "r²SCAN+rVV10 relaxation of a slab in our DFT code, 5 runs (16 to 40 atoms): 32 to 630 s each on 16 vCPUs (AMD EPYC, Intel Xeon).", "r²SCAN+rVV10 single point of a slab in our DFT code, 5 runs (16 to 40 atoms): 12 to 159 s each on 16 vCPUs (AMD EPYC)."]}